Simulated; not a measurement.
{"formula": "Mo2Zn2Al7", "space_group": "C2/m", "property": "relaxed structure and formation energy", "method": {"name": "r²SCAN", "program": "dft", "known_error": "On alloys and other crystals with few anions or none in our tests, it missed measured formation enthalpies by 0.05 eV per atom and volumes by 1.5% on average. Its competing phases and elements may have used any of our builds. Put on one zero, their energies agreed within 0.13 meV per atom in nine of ten, but about one magnetic run in fifty ended in another state."}, "notes": ["A learned potential took the relaxation's first steps, and DFT finished it. No distortion of lower symmetry was looked for, except any that an order of spins or orbitals brings, so the crystal may be unstable against one.", "The hull is built from a list of measured and predicted phases of these elements, in the same method. Most of those were relaxed by a learned potential and then loosely by DFT, which in a few left the potential's cell as it was.", "In our tests the cohesive energies of 22 transition metals missed by 0.4 eV per atom on average, and a compound carries its elements' errors in proportion.", "The states at the Fermi level are averaged over about 0.1 eV.", "A label such as Al1 counts that element's sites, in the structure's order.", "The formation energy is relative to bcc Mo, hcp Zn and fcc Al.", "Our list of phases has no other structure of this formula, so none was compared."], "structure": {"cell": {"a": 6.688, "b": 8.314, "c": 6.601, "beta": 110.25}, "sites": [["Mo", "4i", 0.3992, 0, 0.7005], ["Zn", "4g", 0, 0.2718, 0], ["Al", "2c", 0, 0, 0.5], ["Al", "4i", 0.1951, 0, 0.9762], ["Al", "8j", 0.1997, 0.3055, 0.6588]], "relaxed_in": "r²SCAN", "before_relaxation": {"source": "a calculated one from the Alexandria database", "space_group": "C2/m", "cell": {"a": 6.736, "b": 8.373, "c": 6.641, "beta": 110.27}, "sites": [["Mo", "4i", 0.3986, 0, 0.699], ["Zn", "4g", 0, 0.272, 0], ["Al", "2c", 0, 0, 0.5], ["Al", "4i", 0.1939, 0, 0.9736], ["Al", "8j", 0.2009, 0.3072, 0.6586]]}}, "values": {"formation_energy_eV_per_atom": -0.187, "energy_above_hull_meV_per_atom": 79, "cohesive_energy_eV_per_atom": 3.76, "band_gap_eV": 0.0, "states_at_fermi_level_per_eV_per_atom": 0.37, "unenhanced_sommerfeld_coefficient_mJ_per_K2_per_mol_of_atoms": 0.86, "density_g_per_cm3": 4.93, "volume_Å3_per_atom": 15.65, "magnetic_order": "none", "dimensions_of_bonding": 3, "is_polar": false, "nearest_neighbours_Å": {"Zn–Al": 2.53, "Mo–Al": 2.54}, "neighbours": {"Mo": "9 Al at 2.54 to 2.84 Å, 2 Zn at 2.65 Å and 1 Mo at 3.36 Å", "Zn": "8 Al at 2.53 to 3.00 Å and 2 Mo at 2.65 Å", "Al1": "2 Mo at 2.54 Å (180° apart) and 10 Al (4 at 2.89, 2 at 2.96 and 4 at 3.03 Å) [distorted icosahedron]", "Al2": "2 Mo at 2.63 and 2.81 Å, 4 Zn (2 at 2.64 and 2 at 2.75 Å) and 4 Al (1 at 2.73, 2 at 2.78 and 1 at 2.96 Å)", "Al3": "2 Zn at 2.53 and 3.00 Å, 5 Al at 2.58 to 3.03 Å and 3 Mo (1 at 2.67, 1 at 2.76 and 1 at 2.84 Å)"}, "shortest_distances_of_other_pairs_Å": {"Zn–Zn": 3.36}, "lowest_mixture_of_other_formulas": [{"formula": "MoAl3", "space_group": "C2/m", "share_of_atoms": 0.545, "formation_energy_eV_per_atom": -0.355, "structure_is_from": "the Materials Project"}, {"formula": "MoAl5", "space_group": "P6_322", "share_of_atoms": 0.273, "formation_energy_eV_per_atom": -0.266, "structure_is_from": "the Materials Project"}, {"formula": "Zn", "share_of_atoms": 0.182}], "energy_above_that_mixture_meV_per_atom": 79}, "notes_on_the_results": {"notes": ["No lower state came from starting with parallel or opposed spins."]}, "run_times": {"relaxation_and_ground_state": ["The learned potential PET-MAD, first guess at the structure, which DFT may not use (11 atoms): 11 s on 4 vCPUs (AMD EPYC).", "r²SCAN single point, 4 runs (11 atoms): from 10 s (240 k-points, light settings) to 14 s (63 k-points, spin-polarised) on 4 vCPUs (AMD EPYC), summing to 46 s.", "r²SCAN single point, 9 runs: from 8 s (11 atoms, 567 k-points) to 14 s (22 atoms, 120 k-points, spin-polarised, light settings) on 16 vCPUs (AMD EPYC), summing to 96 s.", "r²SCAN relaxation (11 atoms, 245 k-points, 6 steps): 10 s on 16 vCPUs (AMD EPYC).", "r²SCAN single point with band energies (11 atoms, 288 k-points, bands at 349 k-points): 11 s on 16 vCPUs (AMD EPYC).", "Together these used 35 vCPU-minutes."]}}